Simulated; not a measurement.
{"formula": "K8O3Br2", "space_group": "C2/m", "property": "orbital make-up of the electronic states", "method": {"name": "r²SCAN+rVV10, with Löwdin's projections of the states", "program": "our DFT code", "known_error": "In our tests on 61 crystals, our DFT code and VASP agreed within 0.05 eV on a centre and 1 point on a share nine times in ten, but another choice of orbitals often changes a share by 10 to 60% of itself, and typically moves a centre by 0.1 eV, or by 0.3 for an early metal's d and 0.7 for a metal's p."}, "notes": ["Our DFT code projects the states on free atoms' orbitals, made orthogonal by Löwdin's method, and our own script averages over energy, so counts and shares are approximate.", "A shell's centre is the mean energy of the middle 80% of its filled states, over all its element's atoms, and its marks are the means around their 10% and 90% points. Its count includes its share of the bonds, so a formally empty shell has one too.", "What a shell has below the lowest energy that is counted, as in the 2s bands of N, O and F, is left out, so its count can be short.", "Energies are from the valence-band top, and states are counted down to −12 eV, or −17 for K 3p. A shell may have gaps between its marks, so its centre is a mean and needn't be a level. Weight in a distant band can pull a mark far out, and the centre too.", "The shares of the highest filled and the lowest empty state are means over any states that are degenerate with them. Those within 0.3 eV can differ, since a flatter band nearby can outweigh that state.", "These states are calculated without spin–orbit coupling, which would split Br 4p.", "The remaining notes are on the crystal's structure and ground state.", "The gap in r²SCAN+rVV10 is typically 20 to 30% too narrow, by our tests."], "caution": "Some of these results are doubtful; see the notes after them.", "values": {"filled_shells": {"K 3p": {"electrons_per_atom": 6.0, "centre_eV": -13.49, "lower_mark_eV": -13.9, "upper_mark_eV": -13.1}, "O 2p": {"electrons_per_atom": 5.4, "centre_eV": -0.23, "lower_mark_eV": -0.4, "upper_mark_eV": -0.1}, "Br 4p": {"electrons_per_atom": 5.7, "centre_eV": -3.67, "lower_mark_eV": -3.8, "upper_mark_eV": -3.5}}, "shares_within_0.3_eV_of_the_valence_band_top_percent": {"O 2p": 92, "the rest": 8}, "shares_within_0.3_eV_of_the_conduction_band_bottom_percent": {"O 2p": 4, "Br 4p": 1, "the rest": 96}, "shares_of_the_highest_filled_state_percent": {"O 2p": 94, "the rest": 6}, "shares_of_the_lowest_empty_state_percent": {"the rest": 100}}, "structure": {"cell": {"a": 15.345, "b": 8.126, "c": 6.88, "beta": 109.58}, "sites": [["K", "4i", 0.0879, 0, 0.4009], ["K", "4i", 0.3945, 0, 0.5144], ["K", "8j", 0.0946, 0.2132, 0.8826], ["O", "2a", 0, 0, 0], ["O", "4h", 0, 0.2585, 0.5], ["Br", "4i", 0.2747, 0, 0.8353]], "relaxed_in": "r²SCAN+rVV10", "starting_structure": "a calculated one from the Alexandria database"}, "ground_state": {"method": "r²SCAN+rVV10", "program": "our DFT code", "energy_above_hull_meV_per_atom": 53, "magnetic_order": "none"}, "notes_on_the_results": {"notes": ["The highest energy at which K 3p holds most of the states is −12.89 eV, and the next band begins 9.05 eV above that.", "The rest of the states lies in shells that aren't named, such as most elements' outer s, or in no orbital, as between the atoms. At the conduction-band bottom it is so large that the named shells are a poor description. Most metals' empty p shells aren't projected on, so their neighbours' counts and shares take in part of that weight."]}, "run_times": {"this_property": ["Our DFT code, r²SCAN+rVV10 single point with density of states (13 atoms, 4×4×4 k-mesh, 576-point k-mesh for the density of states): 48 s on 16 vCPUs (Intel Xeon)."]}}